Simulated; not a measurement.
{"formula": "GeO", "space_group": "Imm2", "property": "one free layer's structure and bands, and the energy to peel it off the crystal", "method": {"name": "r²SCAN+rVV10, with HSE06 for the gap that is marked so", "program": "dft", "known_error": "In our tests its exfoliation energies lay within the wide scatter of measurements for three crystals and 35% under the one measurement for a fourth, the gaps of 11 monolayers were on average a fifth narrower than tunnelling spectra give on a substrate (which itself narrows them), and the ionisation energies of three dichalcogenides were within 0.15 eV of the usual values on a substrate, so that with the narrow gaps their affinities came out 0.4 to 0.6 eV too large, while wide-gap BN's ionisation energy was 1.5 eV too small. Those tests were all without HSE06."}, "notes": ["X lies along the layer's a, and Y along its b.", "The layer's values leave out spin–orbit coupling.", "The layer was relaxed with about 14 Å of vacuum between its images, keeping its symmetry, and wasn't tested for distortions or unstable vibrations. Its cell is converged to about 0.3% by its stress, with any steps made between relaxations in fixed cells.", "The space group and the ground state are the bulk crystal's, as are the sizes of the errors in the later notes, though their warnings about the method hold for the layer too.", "The remaining notes are on the crystal's structure and ground state.", "The gap in r²SCAN+rVV10 is typically 20 to 30% too narrow, by our tests."], "caution": "Some of these results are doubtful; see the notes after them.", "values": {"exfoliation_energy_meV_per_Å2": 7.1, "exfoliation_energy_meV_per_atom": 22, "exfoliation_energy_from_a_better_stacking_meV_per_Å2": 20.9, "layer_band_gap_eV": 3.22, "layer_gap_is_direct": false, "layer_least_direct_gap_eV": 3.34, "layer_valence_top_at": "a point 0.7 of the way from Γ to X", "layer_conduction_bottom_at": "a point 0.9 of the way from Γ to X", "layer_band_gap_hse06_eV": 3.82, "layer_ionisation_energy_eV": 6.14, "layer_electron_affinity_eV": 2.92, "layer_magnetic_order": "none", "layer_thickness_between_outermost_nuclei_Å": 2.31, "layer_strain_when_freed_percent": {"least": 0.0, "greatest": 1.5}, "layer_spacing_in_the_crystal_Å": 6.49, "shortest_contact_between_layers_Å": 4.17}, "structure": {"free_layer": {"layer_group_in_its_standard_setting": "pm2_1n", "cell": {"a": 2.955, "b": 4.199, "gamma": 90.0}, "columns": ["element", "x", "y", "height_Å"], "atoms": [["Ge", 0.5, 0.6244, -1.154], ["Ge", 0.0, 0.1244, 1.154], ["O", 0.0, 0.3756, -0.475], ["O", 0.5, 0.8756, 0.475]], "relaxed_in": "r²SCAN+rVV10"}, "bulk_crystal": {"cell": {"a": 2.956, "b": 12.973, "c": 4.137}, "sites": [["Ge", "4d", 0, 0.1606, 0], ["O", "4d", 0, 0.2887, 0.244]], "relaxed_in": "r²SCAN+rVV10", "starting_structure": "a calculated one from the Alexandria database"}}, "ground_state": {"method": "r²SCAN+rVV10", "program": "dft", "energy_above_hull_meV_per_atom": 265, "magnetic_order": "none"}, "notes_on_the_results": {"notes": ["By an estimate from runs of rigid layers, the crystal would gain 13.8 meV/Å² by sliding its layers to another stacking.", "Where the edges lie is less sure than the gap, since other valleys may come close.", "In HSE06, by the DFT code, at the same positions and without spin–orbit coupling, the layer's gap is 3.82 eV, direct or nearly so. The crystal's gap in HSE06 is 3.19 eV.", "The shortest contact between the crystal's layers is Ge–Ge, which may be partly a chemical bond, unlike those in the van der Waals crystals of our tests.", "The remaining notes are on the crystal's structure and ground state.", "Another structure of this formula, one built by analogy with a form of PbO, in space group Pca2_1, lies 95 meV per atom below the crystal."]}, "run_times": {"this_property": ["r²SCAN+rVV10 single point, 27 runs (4 atoms): from 6 s (48 k-points, cell with vacuum) to 11 s (240 k-points) on 4 vCPUs (AMD EPYC), summing to 4.0 min.", "r²SCAN+rVV10 relaxation in a fixed cell, 4 runs (4 atoms, 48 k-points, cell with vacuum): from 11 s to 14 s (both of those: 5 steps) on 4 vCPUs (AMD EPYC), summing to 50 s.", "r²SCAN+rVV10 single point with band energies, 3 runs (4 atoms, 48 k-points, cell with vacuum): from 12 s (bands at 66 k-points) to 15 s (bands at 40 k-points) on 4 vCPUs (AMD EPYC), summing to 40 s.", "HSE06 single point with band energies, 2 runs (4 atoms): 9 s (120 k-points, bands at 4 k-points) and 11 s (30 k-points, bands at 6 k-points) on 16 vCPUs (AMD EPYC).", "Together these used 27 vCPU-minutes."]}}